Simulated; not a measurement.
{"formula": "Cs3AlGe2O7", "space_group": "C2/c", "property": "Raman spectrum", "method": {"name": "harmonic modes at Γ, from force constants, Born charges and Raman tensors by perturbation theory in r²SCAN, with Placzek's formula for a powder's areas at 532 nm and 300 K, off resonance", "program": "The DFT code, with our own scripts for the modes, their symmetries and their areas", "known_error": "In our tests on 40 insulators, half of 110 measured Raman lines were met within 1.4%, and nine in ten within 7%; the line of largest area was the one that is measured strongest in 8 of 10 crystals (whose spectra we took from memory), and no efficiency was set against a measured one."}, "notes": ["Strongest means of largest area. Widths aren't calculated, and a narrow line may stand taller.", "Only a few kinds of bond are examined in naming a mode's motion, so it may also stretch others.", "The remaining notes are on the crystal's structure and ground state.", "The gap in r²SCAN is typically 20 to 30% too narrow, by our tests."], "caution": "Some of these results are doubtful; see the notes after them.", "values": {"lines_allowed_by_symmetry": 39, "strongest_line_cm-1": 816, "strongest_line_percent_of_area": 15, "strongest_line_efficiency_1e-9_per_cm_per_sr": 32, "total_efficiency_1e-9_per_cm_per_sr": 210, "lines": [{"frequency_cm-1": 36, "symmetry": "Bg", "area_percent_of_strongest": null, "kinetic_energy_and_motion": "Cs 58%, O 24%"}, {"frequency_cm-1": 46, "symmetry": "Ag", "area_percent_of_strongest": null, "kinetic_energy_and_motion": "Cs 100%"}, {"frequency_cm-1": 50, "symmetry": "Bg", "area_percent_of_strongest": 9, "kinetic_energy_and_motion": "Cs 92%"}, {"frequency_cm-1": 55, "symmetry": "Ag", "area_percent_of_strongest": 11, "kinetic_energy_and_motion": "Cs 99%"}, {"frequency_cm-1": 60, "symmetry": "Bg", "area_percent_of_strongest": 18, "kinetic_energy_and_motion": "Cs 92%"}, {"frequency_cm-1": 62, "symmetry": "Bg", "area_percent_of_strongest": 3, "kinetic_energy_and_motion": "Cs 88%"}, {"frequency_cm-1": 67, "symmetry": "Ag", "area_percent_of_strongest": 46, "kinetic_energy_and_motion": "Cs 99%"}, {"frequency_cm-1": 67, "symmetry": "Ag", "area_percent_of_strongest": 23, "kinetic_energy_and_motion": "Cs 95%"}, {"frequency_cm-1": 80, "symmetry": "Bg", "area_percent_of_strongest": 19, "kinetic_energy_and_motion": "Cs 70%, Ge 16%"}, {"frequency_cm-1": 85, "symmetry": "Bg", "area_percent_of_strongest": 1, "kinetic_energy_and_motion": "O 52%, Cs 35%"}, {"frequency_cm-1": 100, "symmetry": "Bg", "area_percent_of_strongest": 1, "kinetic_energy_and_motion": "Cs 50%, O 30%, Ge 21%"}, {"frequency_cm-1": 107, "symmetry": "Ag", "area_percent_of_strongest": 12, "kinetic_energy_and_motion": "O 53%, Ge 37%"}, {"frequency_cm-1": 109, "symmetry": "Bg", "area_percent_of_strongest": 16, "kinetic_energy_and_motion": "Ge 44%, O 40%"}, {"frequency_cm-1": 134, "symmetry": "Bg", "area_percent_of_strongest": 2, "kinetic_energy_and_motion": "O 81%"}, {"frequency_cm-1": 160, "symmetry": "Ag", "area_percent_of_strongest": 18, "kinetic_energy_and_motion": "Ge 50%, O 49%"}, {"frequency_cm-1": 184, "symmetry": "Bg", "area_percent_of_strongest": 15, "kinetic_energy_and_motion": "Ge 51%, O 44%"}, {"frequency_cm-1": 185, "symmetry": "Ag", "area_percent_of_strongest": 29, "kinetic_energy_and_motion": "O 81%, Ge 19%"}, {"frequency_cm-1": 196, "symmetry": "Bg", "area_percent_of_strongest": 11, "kinetic_energy_and_motion": "O 71%, Al 17%"}, {"frequency_cm-1": 198, "symmetry": "Ag", "area_percent_of_strongest": 11, "kinetic_energy_and_motion": "O 62%, Ge 31%"}, {"frequency_cm-1": 247, "symmetry": "Ag", "area_percent_of_strongest": 52, "kinetic_energy_and_motion": "O 73%, Ge 27%"}, {"frequency_cm-1": 277, "symmetry": "Bg", "area_percent_of_strongest": 8, "kinetic_energy_and_motion": "O 77%"}, {"frequency_cm-1": 292, "symmetry": "Bg", "area_percent_of_strongest": 2, "kinetic_energy_and_motion": "O 76%"}, {"frequency_cm-1": 298, "symmetry": "Ag", "area_percent_of_strongest": 22, "kinetic_energy_and_motion": "O 66%, Al 25%"}, {"frequency_cm-1": 308, "symmetry": "Ag", "area_percent_of_strongest": 23, "kinetic_energy_and_motion": "O 76%, Ge 22%"}, {"frequency_cm-1": 320, "symmetry": "Ag", "area_percent_of_strongest": 19, "kinetic_energy_and_motion": "O 73%, Ge 19%"}, {"frequency_cm-1": 326, "symmetry": "Bg", "area_percent_of_strongest": 1, "kinetic_energy_and_motion": "O 73%, Ge 20%"}, {"frequency_cm-1": 417, "symmetry": "Bg", "area_percent_of_strongest": 2, "kinetic_energy_and_motion": "O 83%"}, {"frequency_cm-1": 491, "symmetry": "Ag", "area_percent_of_strongest": 97, "kinetic_energy_and_motion": "O 98%"}, {"frequency_cm-1": 498, "symmetry": "Ag", "area_percent_of_strongest": 9, "kinetic_energy_and_motion": "O 63%, Ge 36%"}, {"frequency_cm-1": 546, "symmetry": "Bg", "area_percent_of_strongest": 1, "kinetic_energy_and_motion": "O 44%, Al 42%"}, {"frequency_cm-1": 607, "symmetry": "Bg", "area_percent_of_strongest": "<1", "kinetic_energy_and_motion": "O 43%, Al 41%, Ge 16%"}, {"frequency_cm-1": 631, "symmetry": "Ag", "area_percent_of_strongest": 15, "kinetic_energy_and_motion": "O 46%, Al 35%, Ge 19%"}, {"frequency_cm-1": 746, "symmetry": "Bg", "area_percent_of_strongest": 2, "kinetic_energy_and_motion": "O 87%; stretches Ge–O"}, {"frequency_cm-1": 790, "symmetry": "Bg", "area_percent_of_strongest": 10, "kinetic_energy_and_motion": "O 80%, Ge 18%; stretches Ge–O"}, {"frequency_cm-1": 814, "symmetry": "Ag", "area_percent_of_strongest": 42, "kinetic_energy_and_motion": "O 80%; stretches Ge–O and Al–O"}, {"frequency_cm-1": 816, "symmetry": "Ag", "area_percent_of_strongest": 100, "kinetic_energy_and_motion": "O 82%; stretches Ge–O"}, {"frequency_cm-1": 817, "symmetry": "Bg", "area_percent_of_strongest": "<1", "kinetic_energy_and_motion": "O 82%; stretches Ge–O and Al–O"}, {"frequency_cm-1": 863, "symmetry": "Ag", "area_percent_of_strongest": 14, "kinetic_energy_and_motion": "O 95%; stretches Ge–O"}, {"frequency_cm-1": 870, "symmetry": "Bg", "area_percent_of_strongest": "<1", "kinetic_energy_and_motion": "O 86%; stretches Ge–O and Al–O"}], "optical_modes_by_where_symmetry_allows_them": {"Raman": "18Ag + 21Bg", "infrared": "17Au + 19Bu"}, "mean_electronic_permittivity": 2.71}, "structure": {"cell": {"a": 9.684, "b": 17.272, "c": 7.657, "beta": 126.72}, "sites": [["Cs", "4e", 0, 0.0125, 0.25], ["Cs", "8f", 0.2112, 0.1956, 0.7307], ["Al", "4e", 0, 0.4415, 0.25], ["Ge", "8f", 0.1618, 0.4009, 0.7388], ["O", "4e", 0, 0.6444, 0.25], ["O", "8f", 0.1005, 0.3788, 0.476], ["O", "8f", 0.1403, 0.1361, 0.0607], ["O", "8f", 0.158, 0.4979, 0.2661]], "relaxed_in": "r²SCAN", "starting_structure": "a measured one from the Crystallography Open Database"}, "ground_state": {"method": "r²SCAN", "program": "dft", "energy_above_hull_meV_per_atom": 0, "magnetic_order": "none"}, "notes_on_the_results": {"notes": ["Its lines under 50 cm⁻¹ aren't counted among the strongest, in the shares or in the efficiencies. They lie close to the laser's own line, and their areas go nearly as the inverse square of an unsure frequency. As calculated, and in percent of the strongest line above 50 cm⁻¹, those areas are 8 at 36 and 30 at 46 cm⁻¹.", "The line at 491 cm⁻¹ is 97% as strong as the strongest, so a small error could make them change places.", "A spectrum might not resolve the strongest and the lines at 814.2 and 817.3 cm⁻¹. As one line, they would have an efficiency of 45.6 × 10⁻⁹ per cm and steradian, but only vibrations that symmetry makes equal count as one line here.", "In the vibration at 816 cm⁻¹, with the largest move of an atom taken as 0.1 Å, the first-order changes of length include −0.04 to +0.12 Å for Ge–O (1.71 to 1.80 Å long, and changing most at 1.71), −0.06 to +0.05 Å for Al–O (1.75 to 1.76 Å long) and −0.10 to +0.03 Å for Cs–O (2.92 to 3.49 Å long, and changing most at 2.92).", "For the three strongest lines above 50 cm⁻¹, the sites with at least 15% of the kinetic energy are: O3 (63%) in the Ag line at 816 cm⁻¹; O4 (72%) and O1 (16%) in the Ag line at 491 cm⁻¹; O3 (64%) and Ge (27%) in the Ag line at 247 cm⁻¹. An element's sites are numbered in the structure's order.", "A separate calculation of its harmonic spectrum, by frozen waves, found no imaginary mode at its own wavevectors."]}, "run_times": {"this_property": ["r²SCAN DFPT Γ-point phonons, permittivity and Born charges with their ground state (26 atoms, 3×3×3 k-mesh, further k-points of its own for the field's response): 87 s on 16 vCPUs (AMD EPYC).", "r²SCAN DFPT Raman tensors and χ⁽²⁾ with their ground state (26 atoms, 2×2×2 k-mesh, 3×3×3 k-mesh for the density and further k-points of its own for the field's response): 1.7 min on 16 vCPUs (Intel Xeon).", "Together these used 51 vCPU-minutes."]}}